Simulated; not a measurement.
{"formula": "CePt5", "space_group": "P6/mmm", "property": "altermagnetism and spin splitting", "method": {"name": "r²SCAN", "program": "dft", "known_error": "Its classing of a given order agreed with a second analysis for all 137 antiferromagnets in our tests, so it is as sure as the calculated order and structure."}, "notes": ["The values leave out spin–orbit coupling.", "The remaining notes are on the crystal's structure and ground state.", "r²SCAN leaves the 4f electron of trivalent Ce at the Fermi level, which can make an insulator a metal. A partly filled 4f shell has several states in r²SCAN, and a calculation can end in one that is up to 0.1 eV per atom above the lowest.", "r²SCAN can give a metal moments that are too large, or that the real one lacks, and can choose the wrong order."], "caution": "The crystal's structure or ground state is in some doubt; see the notes after the results.", "structure": {"cell": {"a": 5.383, "c": 4.409}, "sites": [["Ce", "1a", 0, 0, 0], ["Pt", "2c", "1/3", "2/3", 0], ["Pt", "3g", 0.5, 0, 0.5]], "relaxed_in": "r²SCAN", "starting_structure": "a measured one from the Crystallography Open Database"}, "values": {"is_altermagnet": false, "largest_spin_moment_within_a_sphere_μB": 0.87}, "ground_state": {"method": "r²SCAN", "program": "dft", "energy_above_hull_meV_per_atom": 0, "magnetic_order": "antiferromagnetic"}, "notes_on_the_results": {"notes": ["In the calculated order, spins are parallel out to 4.41 Å, and opposed in 2/3 of the Ce–Ce pairs at 5.38 Å and in 2/3 at 6.96 Å. The real crystal's pattern can be another.", "It isn't an altermagnet, since a translation takes one spin's atoms to the other's, which makes the two spins' bands the same at every k-point. None of the orders that were searched is one.", "The remaining notes are on the crystal's structure and ground state.", "Learned potentials relaxed some other structures of this formula and put them higher, and DFT didn't calculate them, so one may still be lower."]}}